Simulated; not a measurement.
{"formula": "BaGaSnH", "space_group": "P3m1", "property": "point defect", "of": {"defect": "K on Ba's site"}, "method": {"name": "DD-RSH-CAM supercell at one k-point, with the atoms held where r²SCAN left them after a search in PBEsol, and corrected for its size", "program": "VASP 6.6.1, with our DFT code for the band gap and the permittivities, and pydefect 0.10.1 for the correction", "known_error": "Four deep acceptors' levels were 0.4 to 1.2 eV deeper than measured."}, "notes": ["Only the nearest neighbours are listed, so longer bonds may be left out.", "A shallow level's depth isn't the hybrid's own, since the model takes its mass and permittivity from the study in r²SCAN.", "The remaining notes are on the crystal's structure and ground state.", "With spin–orbit coupling a gap in r²SCAN is usually too narrow, so it needn't be nearer the real one than the gap without."], "values": {"host_band_gap_eV": 0.82, "stable_charges": [0, -1], "transition_levels": [{"charges": "0/-1", "above_valence_band_eV": 0.0, "below_conduction_band_eV": 0.82, "kind": "shallow acceptor"}]}, "structure": {"cell": {"a": 4.561, "c": 5.387}, "sites": [["Ba", "1a", 0, 0, 0], ["Ga", "1b", "1/3", "2/3", 0.4172], ["Sn", "1c", "2/3", "1/3", 0.5419], ["H", "1b", "1/3", "2/3", 0.0985]], "relaxed_in": "r²SCAN", "starting_structure": "a calculated one from the Materials Project"}, "ground_state": {"method": "r²SCAN", "program": "our DFT code", "energy_above_hull_meV_per_atom": 0, "magnetic_order": "none"}, "notes_on_the_results": {"notes": ["Charges from +1 to −1 were calculated, in a supercell of 48 atoms whose images lie 10.6 Å apart. There, at one mean-value k-point, away from Γ, VASP relaxed ten defect structures with PBEsol, and then, with r²SCAN, the best at each charge that the defect held. A relaxation stops, often at its first step in the second functional, once it is predicted to gain under 4 meV more in the first or 8 meV in the second, and that gain is counted. One that runs out of steps may have up to 50 meV left. The size correction (after Kumagai and Oba) uses a static permittivity of 16 to 22 by axis. Across a direct gap of only 0.55 eV that permittivity may be too large, and so the correction too small.", "VASP then ran DD-RSH-CAM on two of the defect's structures and on the perfect cell, with the atoms held. Those are the states that were stable in r²SCAN or might become so, and the hybrid hasn't tested any other charge. The valence-band top is the perfect cell's highest level, moved by r²SCAN's step from its k-point to the true top, and the gap of 0.8 eV is DD-RSH-CAM's by our DFT code. These values leave out spin–orbit coupling, which narrows the ground state's gap by 0.13 eV. DD-RSH-CAM's share of exact exchange falls from 100% at short range to 6% at long range, which is the inverse of the crystal's electronic permittivity, and is half way between at 0.4 Å.", "As the Fermi level rises through the gap, the defect's charge goes from 0 to −1. (0/−1) is shallow: no deeper state of its hole was found, and a hydrogen-like model with a calculated band mass of 0.22 free-electron masses binds it by under 0.01 eV. No positive state was found to be stable in the gap.", "Counting from the valence-band top, the study from r²SCAN's energies, in HSE06's gap of 0.8 eV, has (0/−1) shallow, under 0.01 eV from the valence-band top by a hydrogen-like model.", "At a charge of −1, it has 3 H at 2.70 Å and 3 Sn at 3.59 Å, where Ba had 3 H at 2.69 Å and 3 Sn at 3.61 Å.", "The remaining notes are on the crystal's structure and ground state.", "At its size, the gap in r²SCAN is typically 20 to 40% too narrow, by our tests, and can be under half the real one."]}, "run_times": {"this_property": ["Our DFT code, r²SCAN DFPT permittivity and Born charges with their ground state (4 atoms, 448 k-points, 1,183-point k-mesh for the density and further k-points of its own for the field's response): 24 s on 16 vCPUs (AMD EPYC).", "Our DFT code, RPA@r²SCAN dielectric matrix at one q-point with its ground state (4 atoms, 9 k-points, 871 empty bands, 150 eV screening cutoff): 53 s on 4 vCPUs (Intel Xeon).", "Our DFT code, DD-RSH-CAM single point (4 atoms, 144 k-points): 34 s on 16 vCPUs (Intel Xeon).", "Our DFT code, r²SCAN single point (4 atoms, 5×5×5 k-mesh): 6 s on 4 vCPUs (Intel Xeon).", "Our DFT code, HSE06 single point (4 atoms, 144 k-points): 18 s on 16 vCPUs (Intel Xeon).", "Our DFT code, r²SCAN single point with band energies (4 atoms, 243 k-points, bands at 4 k-points): 8 s on 4 vCPUs (Intel Xeon).", "Our DFT code, r²SCAN DFPT Γ-point phonons, permittivity and Born charges with their ground state (4 atoms, 448 k-points, 1,183-point k-mesh for the density and further k-points of its own for the field's response): 34 s on 16 vCPUs (AMD EPYC).", "pydefect, finite-size charge corrections, 11 runs: 2 to 3 s each on 4 vCPUs, summing to 24 s.", "Its runs, timed or not, include those on the perfect crystal, and the semilocal search for the defect's structures."]}}